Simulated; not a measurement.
{"reaction": "AgCl(thf) → AgCl + THF", "what": "Loss of thf from chloro(tetrahydrofuran)silver as a neutral molecule, in the gas", "ligands": {"thf": "tetrahydrofuran"}, "about": "Each species is calculated as one uncharged molecule in vacuum, in its lowest form found, whatever its form in a real solid, liquid or vapour. Molecules are chosen to fill series, and some have never been made.", "series": ["Loss of thf from MCl(thf) as a neutral molecule, in the gas", "Loss of L from AgClL as a neutral molecule, in the gas"], "method": {"program": "The DFT code, in Gaussian basis sets, with all electrons and scalar relativity (X2C).", "structures": "Shapes, conformers and spins were searched with the learned potential OrbMol-v2. The lowest few of each spin were then relaxed in PBE0-D3(BJ), which also gave the harmonic vibrations. That used x2c-TZVPPall on C and H, and the energies' basis on other atoms.", "energies": "Single points on those structures, each with a search for lower electronic states, in x2c-TZVPPall (quadruple zeta from K on) with added diffuse functions, and with no counterpoise correction. Open shells are unrestricted, and so is a singlet where that lowers it. Each species has the spin that is lowest in ωB97M-V, which is the main method. ωB97M(2) is a double hybrid. Its second-order term can fail badly for a partly filled d shell, above all in the first row.", "CCSD(T)": "On restricted Hartree–Fock orbitals, in x2c-TZVPPall, plus MP2's change on going to x2c-QZVPPall with added diffuse functions. Hf to Hg instead have cc-pwCVTZ-PP and cc-pwCVQZ-PP, with core potentials. The valence is correlated, with any shells just under it, and the rest is frozen. It isn't extrapolated to a complete basis.", "thermal_terms": "An ideal gas at 1 bar, of rigid rotors with PBE0-D3(BJ)'s unscaled harmonic vibrations. The entropy of modes under about 100 cm⁻¹ is damped by Grimme's formula. Only one conformer counts, so entropies and free energies of floppy molecules are rough. All the methods share these terms, and the spin–orbit shift.", "charges_and_bond_orders": "Intrinsic charges and spin populations come from the DFT code's own form of intrinsic atomic orbitals, and bond orders are Wiberg–Mayer indices in similar orbitals.", "spin_orbit_coupling": "Its shift is that of self-consistent two-component PBE0, in a triple-zeta basis with spin–orbit core potentials on heavy atoms. A light degenerate radical has its first-order lowering instead, and a free F, Cl or Br atom has its hydride's shift plus that lowering (an atom's from the DFT code's built-in PBE atom)."}, "check_against_measurements": "This reaction counts as unchecked, as the check had too few cases like it. On 25 measured binding enthalpies of neutral ligands (mostly CO on transition metals, and amines and ethers on group 13), ωB97M-V is off by a mean of 13 kJ/mol (12%), and misses the marks that were set beforehand.", "check_of_the_search": "Of 139 random reactions that were searched again, with 2.5 times the effort and other random starts, 0 of 263 species and 2 of 32 saddles came out over 4 kJ/mol lower. The largest fall in a barrier was 41 kJ/mol (13%). The reaction enthalpies moved by a mean of 0.1 kJ/mol (0.04%). That leaves out 1 whose repeat hadn't ended.", "products_less_reactants": {"enthalpy_at_298_K_kJ_per_mol": {"ωB97M-V": 89.5, "PBE0-D3(BJ)": 91.0, "r²SCAN-D4": 102.6, "ωB97M(2)": 99.4, "CCSD(T)": 101.6}, "agreement": "The 5 values agree on its sign. They span 13 kJ/mol, or 15% of ωB97M-V's.", "its_parts_kJ_per_mol": {"ωB97M-V electronic energy": 94.8, "spin–orbit shift": 0.4, "PBE0-D3(BJ) zero-point energy": -4.6, "heating to 298 K": -1.0}, "PBE0-D3(BJ)_entropy_at_298_K_J_per_mol_K": 140, "ωB97M-V_Gibbs_energy_at_1_bar_kJ_per_mol": {"298 K": 48, "500 K": 17, "700 K": -13}, "D3(BJ)_dispersion's_part_of_PBE0's_value_kJ_per_mol": 8.9}, "the_broken_bond_in_PBE0-D3(BJ)": {"ligand": "thf", "distances_Å": {"Ag–O": 2.173}, "bond_order": 0.19, "relaxed_force_constant_N_per_m": 93, "ligand's_intrinsic_charge_e": 0.11, "ligand's_Bader_charge_e": 0.09, "electronic_energy_to_part_the_unrelaxed_fragments_kJ_per_mol": 99, "their_relaxation_afterwards_kJ_per_mol": {"the rest": 0, "the ligand": -2}}, "ceilings_on_the_rate": {"method": "A rough ceiling, as no path was searched: the equilibrium constant, times the rate at which the two products would rejoin if every collision of hard spheres 5 Å across did so, and at most kT/h. A barrier to rejoining, a change of spin or the need to line up makes the real rate lower, perhaps by powers of ten. It's the forward rate alone, in the high-pressure limit, so a small molecule at a reactor's pressure can be far slower, and a surface far faster. The rates aren't checked against measurements, and an error of 10 kJ/mol changes one 8-fold at 300 °C. The methods share their entropies, whose error can be tenfold too, and isn't in the spread.", "200 °C": {"log10_of_the_rate_per_s": {"ωB97M-V": 7.4, "PBE0-D3(BJ)": 7.2, "r²SCAN-D4": 5.9, "ωB97M(2)": 6.3, "CCSD(T)": 6.1}, "spread_across_methods_in_powers_of_ten": 1.4, "in_ωB97M-V": {"set_by": "the products' parting", "ΔH_kJ_per_mol": 88, "log10_of_the_prefactor_of_exp(−ΔH/RT)_per_s": 17.1}}, "300 °C": {"log10_of_the_rate_per_s": {"ωB97M-V": 9.1, "PBE0-D3(BJ)": 9.0, "r²SCAN-D4": 7.9, "ωB97M(2)": 8.2, "CCSD(T)": 8.0}, "spread_across_methods_in_powers_of_ten": 1.2, "in_ωB97M-V": {"set_by": "the products' parting", "ΔH_kJ_per_mol": 86, "log10_of_the_prefactor_of_exp(−ΔH/RT)_per_s": 17.0}}, "400 °C": {"log10_of_the_rate_per_s": {"ωB97M-V": 10.4, "PBE0-D3(BJ)": 10.2, "r²SCAN-D4": 9.3, "ωB97M(2)": 9.6, "CCSD(T)": 9.4}, "spread_across_methods_in_powers_of_ten": 1.0, "in_ωB97M-V": {"set_by": "the products' parting", "ΔH_kJ_per_mol": 85, "log10_of_the_prefactor_of_exp(−ΔH/RT)_per_s": 17.0}}}, "species": [{"species": "AgCl(thf)", "name": "chloro(tetrahydrofuran)silver", "formula": "C4H8AgClO", "spin": "singlet", "starts_relaxed": {"by the learned potential": 40, "by DFT, until clearly higher": 2}, "in_PBE0-D3(BJ)": {"bonds_to_the_centre": [{"ligand": "Cl", "count": 1, "distances_Å": {"Ag–Cl": 2.272}, "bond_order": 0.59, "relaxed_force_constant_N_per_m": 182, "ligand's_intrinsic_charge_e": -0.65}, {"ligand": "thf", "count": 1, "distances_Å": {"Ag–O": 2.173}, "bond_order": 0.19, "relaxed_force_constant_N_per_m": 93, "ligand's_intrinsic_charge_e": 0.11}], "angles_degrees": {"Cl–Ag–O": [179]}, "centre's_charge_e": {"intrinsic": 0.54, "Bader": 0.52}, "dipole_moment_D": 10.26, "highest_filled_level_eV": -6.74, "orbital_gap_eV": 5.78, "zero_point_energy_kJ_per_mol": 314.0, "entropy_at_298_K_J_per_mol_K": 403, "strongest_harmonic_infrared_bands_[cm⁻¹,km/mol]": [[350, 32], [926, 100], [1098, 91], [3056, 55], [3077, 25]], "atoms_Å": "Ag 0.000 0.000 0.000; Cl 1.147 -1.960 0.064; C -2.992 3.254 0.144; C -1.735 4.097 0.326; C -0.703 3.049 0.686; O -1.103 1.871 -0.034; C -2.449 2.008 -0.526; H -3.756 3.744 -0.458; H -3.428 3.006 1.114; H -1.466 4.591 -0.610; H -1.835 4.858 1.098; H 0.312 3.300 0.381; H -0.709 2.823 1.756; H -2.403 2.113 -1.613; H -2.998 1.100 -0.278"}}, {"species": "AgCl", "name": "silver monochloride", "formula": "AgCl", "spin": "singlet", "spins_tried": ["singlet", "triplet"], "starts_relaxed": {"by the learned potential": 14, "by DFT, until clearly higher": 2}, "in_PBE0-D3(BJ)": {"bonds_to_the_centre": [{"ligand": "Cl", "count": 1, "distances_Å": {"Ag–Cl": 2.289}, "bond_order": 0.68, "relaxed_force_constant_N_per_m": 175, "ligand's_intrinsic_charge_e": -0.62}], "centre's_charge_e": {"intrinsic": 0.62, "Bader": 0.56}, "dipole_moment_D": 5.67, "highest_filled_level_eV": -7.58, "orbital_gap_eV": 4.43, "zero_point_energy_kJ_per_mol": 2.0, "entropy_at_298_K_J_per_mol_K": 246, "strongest_harmonic_infrared_bands_[cm⁻¹,km/mol]": [[333, 19]], "atoms_Å": "Ag 0.000 0.000 0.000; Cl 0.054 0.846 2.126"}}, {"species": "THF", "name": "tetrahydrofuran", "formula": "C4H8O", "smiles": "C1CCOC1", "spin": "singlet"}], "run_times": ["search over shapes, conformers and spins, with the learned potential OrbMol-v2, 3 runs (2 to 15 atoms): 14 to 91 s each on 4 vCPUs (AMD EPYC).", "PBE0-D3(BJ) relaxations and vibrations, in the DFT code (15 atoms): 191 s on 8 vCPUs (AMD EPYC).", "single points in four functionals, with PBE0's charges and bond orders, in the DFT code (15 atoms): 80 s on 8 vCPUs (AMD EPYC).", "PBE0-D3(BJ) relaxations and vibrations, in the DFT code, 2 runs (2 to 13 atoms): 22 to 98 s each on 4 vCPUs (AMD EPYC).", "single points in four functionals, with PBE0's charges and bond orders, in the DFT code, 2 runs (2 to 13 atoms): 43 to 46 s each on 4 vCPUs (AMD EPYC).", "PBE0 single points without and with spin–orbit coupling, in the DFT code, 3 runs (2 to 15 atoms): 5 to 18 s each on 4 vCPUs (AMD EPYC).", "CCSD(T) in a triple-zeta basis, and MP2 in a quadruple-zeta one, in the DFT code, 2 runs (13 to 15 atoms): 18 to 279 s each on 16 vCPUs (AMD EPYC).", "CCSD(T) in a triple-zeta basis, and MP2 in a quadruple-zeta one, in the DFT code (2 atoms): 10 s on 4 vCPUs (AMD EPYC).", "PBE0-D3(BJ) single points of the two unrelaxed fragments, in the DFT code (2 atoms): 13 s on 4 vCPUs (AMD EPYC)."]}